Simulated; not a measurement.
{"material": "amorphous Ta₀.₉Al₀.₁O₂.₄ on GaN", "family": "amorphous insulators on GaN and silicon carbide", "design": {"channel": "GaN", "host": "Ta", "guest": "Al", "share": 0.1, "nitrogen": 0}, "what": "one cell of amorphous Ta₀.₉Al₀.₁O₂.₄", "formula": "Al3Ta27O72", "method": "Quenched from the melt with the learned potential PET-MAD, which also gave the vibrations, and relaxed with its cell in r²SCAN (our DFT code). The gap with vibrations is from one snapshot, so its difference from the gap at rest is noisy. A gap is at Γ. It passes over one filled level for every 20 anions, and up to as many empty ones that are spread over fewer than ten atoms. The optical permittivity is from r²SCAN in VASP.", "check_against_measurements": {"summary": "Barriers for holes were compared with 18 photoemission values from three groups, mostly of simple oxides on GaN. A change of insulator within one group's values was 0.63 eV off, against 1.03 eV for predicting no change, but among the metal oxides alone it was hardly better than predicting no change. Barriers for electrons failed the same check (1.6 eV off, no better than no change), and oxynitrides, the interface's own dipole and the other properties are unchecked.", "properties": {"barrier for holes": {"bar": "missed, with an error in a change of 0.63 eV, where 0.5 was allowed and predicting no change gives 1.03", "least_change_taken_as_resolved": "0.65 eV"}}, "failed": {"barrier for electrons": "an error in a change of 1.63 eV, against a bar of 0.50 and 1.60 for predicting no change"}}, "known_limit": "Against 12 measured cases on GaN and SiC, ten of this method's conduction edges were within about 0.8 eV, as often high as low. MgO's was about 3 eV too low, and that of an oxide of Al and Ti 1.5 eV too high. So a change in the barrier for electrons between insulators was no better than predicting none.", "caveats": ["By our own rule, a cell is partly crystallised if its cations' strongest Bragg peak is over half a perfect crystal's. Glassy ones have 0.15 to 0.4 of it, and some lie between.", "The hybrid's gaps of these glasses can miss those of real films by about 2 eV either way. Silica's is 9.9 eV against a measured 8.9 (Afanas'ev and Stesmans, 2000), and MgO's barriers on GaN are 2.3 eV for holes and 0.1 for electrons, against a measured 1.2 and 2.8 (Supardan and colleagues, 2019)."], "quench_ps": 13.8, "partly_crystallised": false, "density_g_cm3": 6.519, "optical_permittivity_zz": 3.837, "gap_ev": {"r2scan": 3.938, "hse06": 4.848, "dielectric_dependent_pbe0": 5.715, "dielectric_dependent_pbe0_with_vibrations": 5.714}, "cations": {"Al": {"anions_around": 4.0, "median_bond_angstrom": 1.756}, "Ta": {"anions_around": 5.519, "median_bond_angstrom": 1.952}}, "largest_force_left_ev_angstrom": 0.041, "structure_from_learned_potential": {"lattice_angstrom": [[11.589, 0.0, 0.0], [0.0, 11.589, 0.0], [0.0, 0.0, 11.589]], "sites_fractional": [["O", 0.7381, 0.7549, 0.1447], ["Ta", 0.4228, 0.1163, 0.6606], ["Ta", 0.6388, 0.4927, 0.3829], ["Ta", 0.0346, 0.5575, 0.0402], ["O", 0.0622, 0.2434, 0.9088], ["O", 0.2988, 0.4227, 0.2072], ["O", 0.3197, 0.6128, 0.0864], ["Ta", 0.2143, 0.7118, 0.4842], ["Ta", 0.6424, 0.8864, 0.1636], ["O", 0.8877, 0.5743, 0.1098], ["O", 0.3095, 0.9825, 0.6245], ["O", 0.9577, 0.4632, 0.9221], ["Ta", 0.7976, 0.7643, 0.6965], ["Ta", 0.1534, 0.2994, 0.5707], ["O", 0.9425, 0.148, 0.2539], ["O", 0.2109, 0.0996, 0.8166], ["O", 0.473, 0.5813, 0.6981], ["O", 0.6222, 0.1031, 0.3713], ["Ta", 0.5719, 0.9281, 0.8449], ["O", 0.4439, 0.0202, 0.8006], ["Ta", 0.7852, 0.8573, 0.4443], ["Al", 0.1817, 0.0, 0.7071], ["O", 0.315, 0.3051, 0.9507], ["O", 0.722, 0.4462, 0.5265], ["O", 0.3004, 0.0711, 0.0376], ["O", 0.8659, 0.6283, 0.5789], ["O", 0.6433, 0.8841, 0.3468], ["O", 0.5216, 0.2291, 0.7194], ["O", 0.4907, 0.3803, 0.0784], ["Ta", 0.3785, 0.7621, 0.0947], ["O", 0.8622, 0.4094, 0.6957], ["O", 0.0945, 0.3689, 0.7105], ["Ta", 0.5168, 0.7101, 0.5824], ["O", 0.7558, 0.0012, 0.1788], ["O", 0.8425, 0.2378, 0.8369], ["O", 0.202, 0.4204, 0.4744], ["O", 0.1406, 0.2053, 0.1119], ["Ta", 0.8505, 0.306, 0.5391], ["O", 0.8668, 0.8696, 0.5877], ["O", 0.7153, 0.8691, 0.7831], ["O", 0.74, 0.2243, 0.6313], ["O", 0.3933, 0.116, 0.4858], ["Ta", 0.9234, 0.5863, 0.4329], ["O", 0.9896, 0.2339, 0.5724], ["O", 0.2007, 0.0592, 0.2827], ["O", 0.2541, 0.6554, 0.8059], ["Ta", 0.7752, 0.1231, 0.2946], ["O", 0.1155, 0.0316, 0.5738], ["O", 0.0762, 0.6816, 0.9502], ["Al", 0.7758, 0.5214, 0.6489], ["O", 0.6113, 0.9007, 0.9966], ["O", 0.4861, 0.8415, 0.495], ["Ta", 0.5179, 0.9951, 0.4371], ["O", 0.5533, 0.0326, 0.5948], ["O", 0.5045, 0.989, 0.1677], ["O", 0.4153, 0.194, 0.218], ["O", 0.4209, 0.7863, 0.9395], ["O", 0.0816, 0.6143, 0.4064], ["O", 0.9505, 0.4355, 0.4829], ["Ta", 0.099, 0.7281, 0.7814], ["O", 0.8773, 0.7498, 0.3755], ["O", 0.1313, 0.8798, 0.7838], ["O", 0.663, 0.4335, 0.2159], ["O", 0.6546, 0.0756, 0.843], ["O", 0.5077, 0.7874, 0.7464], ["Ta", 0.5438, 0.2988, 0.2169], ["Ta", 0.3525, 0.0372, 0.1897], ["Ta", 0.0941, 0.1961, 0.2644], ["O", 0.8115, 0.5327, 0.3277], ["O", 0.6811, 0.7702, 0.5567], ["O", 0.7096, 0.6256, 0.7313], ["Ta", 0.7307, 0.5896, 0.1619], ["O", 0.1986, 0.8632, 0.4391], ["O", 0.4392, 0.5226, 0.9219], ["Ta", 0.1889, 0.4922, 0.3141], ["O", 0.1691, 0.4592, 0.0039], ["Ta", 0.2109, 0.1833, 0.9547], ["O", 0.2862, 0.6193, 0.3632], ["O", 0.6401, 0.3539, 0.8736], ["Ta", 0.236, 0.0324, 0.4631], ["O", 0.672, 0.2111, 0.186], ["O", 0.283, 0.2288, 0.6347], ["Ta", 0.4118, 0.6562, 0.8216], ["O", 0.1051, 0.5652, 0.1905], ["O", 0.6538, 0.5591, 0.0245], ["O", 0.1155, 0.6952, 0.622], ["O", 0.6277, 0.6276, 0.2924], ["O", 0.2865, 0.877, 0.1509], ["O", 0.9349, 0.7282, 0.7793], ["Ta", 0.3229, 0.4482, 0.0473], ["O", 0.5445, 0.5836, 0.4849], ["O", 0.3782, 0.969, 0.3493], ["O", 0.5109, 0.7657, 0.1744], ["Ta", 0.6819, 0.2232, 0.7856], ["Ta", 0.9689, 0.3406, 0.8197], ["Al", 0.5729, 0.4493, 0.964], ["O", 0.0877, 0.3559, 0.2898], ["O", 0.3434, 0.7058, 0.5743], ["O", 0.8289, 0.008, 0.4031], ["O", 0.8, 0.2599, 0.3929], ["O", 0.5294, 0.3664, 0.366], ["O", 0.162, 0.1909, 0.4317]]}, "structure_after_r2scan": {"lattice_angstrom": [[11.585, -0.096, 0.004], [-0.096, 11.66, 0.07], [0.004, 0.07, 11.54]], "sites_fractional": [["O", 0.7385, 0.7574, 0.1449], ["Ta", 0.4227, 0.1141, 0.6611], ["Ta", 0.6392, 0.4911, 0.3829], ["Ta", 0.0347, 0.5565, 0.0395], ["O", 0.0621, 0.2415, 0.9094], ["O", 0.3008, 0.4266, 0.2094], ["O", 0.32, 0.6144, 0.0818], ["Ta", 0.2129, 0.7144, 0.4818], ["Ta", 0.6424, 0.8866, 0.1645], ["O", 0.8877, 0.5759, 0.1083], ["O", 0.3068, 0.982, 0.6263], ["O", 0.9591, 0.4611, 0.9222], ["Ta", 0.7959, 0.7626, 0.6973], ["Ta", 0.1546, 0.2996, 0.571], ["O", 0.9424, 0.1504, 0.2521], ["O", 0.2127, 0.1021, 0.8161], ["O", 0.4667, 0.5816, 0.6983], ["O", 0.6238, 0.0999, 0.3708], ["Ta", 0.5719, 0.9255, 0.8444], ["O", 0.4439, 0.0156, 0.8005], ["Ta", 0.7863, 0.8559, 0.4429], ["Al", 0.1803, 0.0018, 0.7092], ["O", 0.3156, 0.3086, 0.9495], ["O", 0.7226, 0.4455, 0.5267], ["O", 0.3008, 0.0736, 0.0373], ["O", 0.8652, 0.628, 0.5793], ["O", 0.6432, 0.8823, 0.3461], ["O", 0.5212, 0.2266, 0.7207], ["O", 0.4902, 0.381, 0.0795], ["Ta", 0.3786, 0.7634, 0.0935], ["O", 0.8635, 0.4096, 0.6968], ["O", 0.0961, 0.3664, 0.7105], ["Ta", 0.5161, 0.7056, 0.5816], ["O", 0.7547, 0.004, 0.177], ["O", 0.8414, 0.2372, 0.8415], ["O", 0.2041, 0.422, 0.4748], ["O", 0.145, 0.2093, 0.1126], ["Ta", 0.8508, 0.3068, 0.5394], ["O", 0.8673, 0.867, 0.5869], ["O", 0.7155, 0.8677, 0.7827], ["O", 0.7392, 0.226, 0.6347], ["O", 0.3923, 0.1145, 0.4857], ["Ta", 0.9225, 0.5881, 0.4329], ["O", 0.9889, 0.2343, 0.5712], ["O", 0.201, 0.0605, 0.2828], ["O", 0.2534, 0.6599, 0.8069], ["Ta", 0.7751, 0.1235, 0.2936], ["O", 0.1139, 0.0328, 0.5754], ["O", 0.0775, 0.6818, 0.9509], ["Al", 0.7761, 0.5198, 0.6499], ["O", 0.613, 0.9001, 0.9966], ["O", 0.4869, 0.8398, 0.4954], ["Ta", 0.517, 0.9916, 0.4367], ["O", 0.5514, 0.0324, 0.5944], ["O", 0.503, 0.9854, 0.1684], ["O", 0.418, 0.191, 0.2181], ["O", 0.4241, 0.7896, 0.9376], ["O", 0.0817, 0.6144, 0.4071], ["O", 0.9493, 0.4379, 0.4841], ["Ta", 0.0979, 0.7299, 0.7814], ["O", 0.877, 0.7493, 0.374], ["O", 0.1295, 0.881, 0.7863], ["O", 0.6622, 0.4353, 0.2151], ["O", 0.6537, 0.0743, 0.8439], ["O", 0.5088, 0.7845, 0.7439], ["Ta", 0.5446, 0.2985, 0.2174], ["Ta", 0.3516, 0.0357, 0.1894], ["Ta", 0.0947, 0.1977, 0.2646], ["O", 0.8121, 0.5324, 0.3265], ["O", 0.6807, 0.7689, 0.5561], ["O", 0.7067, 0.6224, 0.7297], ["Ta", 0.7313, 0.5925, 0.1605], ["O", 0.1963, 0.8654, 0.4398], ["O", 0.4408, 0.5229, 0.9221], ["Ta", 0.1903, 0.4944, 0.3146], ["O", 0.1687, 0.4587, 0.006], ["Ta", 0.2123, 0.1857, 0.9547], ["O", 0.2846, 0.6249, 0.358], ["O", 0.6388, 0.3531, 0.8761], ["Ta", 0.2352, 0.0346, 0.4642], ["O", 0.6741, 0.2142, 0.1862], ["O", 0.2829, 0.2281, 0.6329], ["Ta", 0.4109, 0.6575, 0.823], ["O", 0.1038, 0.563, 0.1913], ["O", 0.6556, 0.5605, 0.0222], ["O", 0.1153, 0.698, 0.6215], ["O", 0.6302, 0.6271, 0.2933], ["O", 0.2868, 0.8762, 0.1503], ["O", 0.9332, 0.7266, 0.7802], ["Ta", 0.3228, 0.4498, 0.0472], ["O", 0.5449, 0.5812, 0.4851], ["O", 0.3759, 0.9689, 0.3509], ["O", 0.5113, 0.7627, 0.1728], ["Ta", 0.6807, 0.2232, 0.789], ["Ta", 0.9691, 0.3389, 0.8211], ["Al", 0.5729, 0.4499, 0.9642], ["O", 0.0894, 0.3552, 0.2907], ["O", 0.3433, 0.7037, 0.5695], ["O", 0.8301, 0.0067, 0.4011], ["O", 0.7999, 0.2582, 0.3941], ["O", 0.5297, 0.3639, 0.3669], ["O", 0.1633, 0.1913, 0.4314]]}, "run_times": ["r²SCAN and HSE06 on the channel's crystal in our DFT code (4 atoms): 11 s on 16 vCPUs (Intel Xeon).", "melt, quench and vibrations of the glass with PET-MAD, 6 runs (102 atoms): 797 to 1,451 s each on 4 vCPUs (AMD EPYC, Intel Xeon).", "r²SCAN relaxation of the glass in our DFT code, 6 runs (102 atoms): 92 to 294 s each on 16 vCPUs (AMD EPYC).", "levels of the glass in our DFT code, once with HSE06 and twice with dielectric-dependent PBE0, 6 runs (102 atoms): 207 to 438 s each on 16 vCPUs (AMD EPYC, Intel Xeon).", "melt and quench of the insulator on the channel with PET-MAD, 10 runs (279 atoms): 1,148 to 1,778 s each on 16 vCPUs (AMD EPYC, Intel Xeon).", "r²SCAN relaxation of the stack in our DFT code, 10 runs (369 atoms): 401 to 1,709 s each on 16 vCPUs (AMD EPYC, Intel Xeon)."]}